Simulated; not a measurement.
{"what": "Modifying a surface, as before an etch: added HF, on GaN(0001), with NH₂ on three in four of the top Ga atoms and NH₃ on the rest", "coverage": "8 HF molecules in the cell, which is 7.6 per nm², or 2/3 for each (1×1) cell of the unreconstructed face", "series": "The coverage changes, through 1, 2, 4, 6 and 8 in the cell.", "method": "Plane-wave PAW DFT in our DFT code, with a smooth cutoff centred on 570 eV, a Γ-centred 2×2 mesh, a dipole correction, and Gaussian smearing of 0.02 eV, extrapolated to zero. Slabs and gases were relaxed in r²SCAN+rVV10. RPBE, rev-vdW-DF2 and HSE06 are single points on the r²SCAN+rVV10 structures and lattice, and of those only rev-vdW-DF2 has dispersion. The cell keeps the untreated lattice, so a modified layer can be strained. Energies have no zero-point, thermal or spin–orbit terms, and none is a barrier. Each slab's energy had a search for lower electronic states, spin-polarised ones included (a lighter one in HSE06). Each gas is the lowest of a few shapes, in each functional's own lowest spin, which needn't be the measured ground state.", "starting_surface": "Ga₄₈H₃₆N₆₀, over 104.9 Å². The slab was cut from the bulk crystal, with 4 bilayers, and H on three in four of the back's N atoms, which fills its bands. The lowest 2 bilayers and those H are held. The best arrangements from annealing with the learned potential PET-MAD-S were at most 0.01 eV lower in DFT. The slab is undoped, so the field of the crystal's spontaneous polarisation isn't screened by carriers.", "search": "Basin hopping with short anneals, on the learned potentials PET-MAD-XS and PET-MAD-S (1.6), which have no spin, tried 11,306 structures, with the added atoms on the surface, in its bonds and beneath it. The lowest structures on like materials, at a neighbouring coverage (after a further search) and with other added elements were also tried here, first on a learned potential. The structure shown was missed by this coverage's own search, and made from the lowest on a material with other elements of the same groups. The surface's own atoms could move, but none was added or lost. A structure didn't count if a molecule had come off (but for a hydride that hydrogen bonds hold), if two like added atoms had bonded, if one lay among the held atoms, or if it stood over 6 Å above the starting top. DFT calculated 18 of them and relaxed 15, with PET-MAD-S choosing the optimiser's steps. The lowest in this cell needn't be the real surface's form, nor one that it can reach.", "known_errors": "This surface's values haven't been checked against measurements. On elemental metals, r²SCAN+rVV10 overbound 14 measured adatoms by a mean 12% of their bonds (0.41 eV), and RPBE erred by 5%. Against nine measured enthalpies of reactions among main-group gases, the bare electronic energies were off by a mean 2% (0.16 eV) in r²SCAN+rVV10, 8% in RPBE, 5% in rev-vdW-DF2 and 2% in HSE06. Against four of tungsten's fluorides, which also lack spin–orbit coupling, r²SCAN+rVV10 overbound by a mean 7% (0.9 eV). Removal energies haven't been checked against measurements, and aren't etch rates. They can jump by several eV between coverages, with how well the hole heals. Of about 1,600 whose remaining atoms another calculation also reached, a fifth were over 10% lower with the rest in its lowest known form. RPBE's removal energies can be far below the others'. In one test each on Si, TiN and HfO₂, relaxing the slabs in RPBE at its own volume raised them by 1, 5 and 19% (up to 0.65 eV), which closed under a fifth of that difference. A second search, twice as hard and from another seed, ended over 0.05 eV a cell above or below the first in 3 of 78 plain overlayers, and in 33 of 76 rebuilt layers. Those 33 differed by a median 3% of the mean reaction energy (0.04 eV), and four by over 10%. On the same structures and one k-point, VASP differed from our DFT code by a mean 0.7% in both 173 reaction energies (0.01 eV) and 100 removal energies (0.03 eV). Lower structures can still have been missed. A rebuilt layer's shift of levels depends on the structure that its search ended in, which all the methods share. In 76 such layers a second search moved it by a mean 22% (0.24 eV) in r²SCAN+rVV10, and by up to 2 eV, with a change of sign. It moved 78 plain overlayers' shifts by a mean 4%, and seven of those by 0.05 to 0.5 eV.", "lowest_structure_in_r²SCAN+rVV10": "Back bonds broken in the cell: 3. Added atoms that lie beneath a neighbour, other than H on N, O or a halogen: 0. Atoms other than H, N, O, S and halogens that lie over 1.2 Å from the starting places that they best match: 1 Ga (up to 4.7 Å; 1 lifted by over 1.5 Å, and at most 2.8). Still whole: 0 of the 8 HF. New bonds to the starting surface's terminal groups aren't counted, though those can take part. A structure with no broken back bond, and no added atom beneath a neighbour, is within 0.01 eV for each added atom, which is too near to rank. Formed, and still on the surface: 4 NH₃ and 1 NH₄⁺.", "reaction_energies_eV (negative is downhill)": [{"reaction": "HF(g) → HF(surface, split or whole)", "mean_from_the_starting_surface": {"r²SCAN+rVV10": -1.4, "RPBE": -1.24, "rev-vdW-DF2": -1.3, "HSE06": -1.28}, "methods_on_its_sign": "they agree", "mean_from_6_to_8_in_the_cell": {"r²SCAN+rVV10": -1.33, "RPBE": -1.19, "rev-vdW-DF2": -1.18, "HSE06": -1.24}}], "taking_off_an_atom": {"about": "The energy to take one atom of the surface into the gas, alone or with ligands from within 5 Å. PET-MAD-S ranked up to 12 unlike atoms that have enough within that reach, mostly with only their own and the nearest others, and DFT relaxed what the easiest of those left behind. That had no further search, so each value is an upper bound on its reaction's energy in this cell. A lone atom was taken from a modified site. Bonds and moves are net changes, since a like atom can drop into the hole. Only these products were tried.", "from_this_surface": [{"leaves_as": "GaF₃(g)", "its_unpaired_electrons_in_r²SCAN+rVV10": 0, "energy_eV": {"r²SCAN+rVV10": 5.81, "RPBE": 4.11, "rev-vdW-DF2": 5.24, "HSE06": 5.12}, "methods_on_the_sign": "they agree", "bonds_cut": {"Ga–N": 3, "Ga–F": 1}, "its_ligands": "It had 2 of its 3 ligands, and took 1 from other atoms.", "atoms_tried": 1, "largest_move_of_the_rest_Å": 3.11}, {"leaves_as": "NH₃(g)", "its_unpaired_electrons_in_r²SCAN+rVV10": 0, "energy_eV": {"r²SCAN+rVV10": 0.49, "RPBE": 0.03, "rev-vdW-DF2": 0.4, "HSE06": 0.28}, "methods_on_the_sign": "too near zero to tell", "its_ligands": "It had 3 of its 3 ligands already.", "atoms_tried": 9, "largest_move_of_the_rest_Å": 1.72}]}, "the_modified_layer": {"about": "All in r²SCAN+rVV10, as means over each group. For the surface's own atoms, two numbers are the values before and after the modification. Bonds are judged by distance. A back bond joins two of the starting surface's atoms, other than H and terminal groups, and counts as broken once it's 25% longer or another atom has gone into it. ICOHP (more negative for a stronger covalent bond, and not a bond energy) and the bond order ICOBI come from our DFT code's own, still provisional projection, and compare only between bonds of the same elements. Bader's charges are left out where their basins are in doubt. Löwdin's depend on the projection, and show only trends.", "added_atoms": [{"atoms": "8 F, bonded to 1 Ga", "height_over_those_Å": 1.66, "Bader_charge_e": -0.78, "Löwdin_charge_e": -0.53, "F–Ga": {"length_Å": 1.824, "range_Å": [1.8, 1.91], "ICOHP_eV": -6.23, "ICOBI": 0.55}}, {"atoms": "8 H, bonded to 1 N", "height_over_those_Å": 0.39, "Bader_charge_e": 0.41, "Löwdin_charge_e": 0.32, "H–N": {"length_Å": 1.025, "ICOHP_eV": -8.95, "ICOBI": 0.84}}], "lowest_and_highest_added_atom_over_the_starting_top_Å": [-2.81, 3.9], "mean_distance_to_the_nearest_like_added_atom_Å": {"F": 3.05, "H": 2.45}, "the_surface's_atoms": [{"atoms": "6 Ga, bonded to 1 F of the added atoms", "rise_Å": -0.03, "Bader_charge_e": [1.68, 1.78], "change_of_Löwdin_charge_e": 0.13, "back_bonds_an_atom": {"before": 3.0, "kept": 3.0}, "kept_back_bonds": {"to": "N", "length_Å": [1.941, 1.929], "ICOHP_eV": [-5.74, -5.84], "ICOBI": [0.676, 0.676]}}, {"atoms": "1 lifted Ga, bonded to 2 F of the added atoms", "rise_Å": 2.81, "Bader_charge_e": [1.69, 1.94], "change_of_Löwdin_charge_e": 0.3, "back_bonds_an_atom": {"before": 3.0, "kept": 0.0, "broken": 3.0}}, {"atoms": "3 N, bonded to 1 H of the added atoms", "rise_Å": 0.23, "Bader_charge_e": [-1.54, -1.38], "change_of_Löwdin_charge_e": 0.04, "back_bonds_an_atom": {"before": 2.7, "kept": 2.0, "broken": 0.7}, "kept_back_bonds": {"to": "Ga", "length_Å": [1.945, 1.942], "ICOHP_eV": [-5.75, -5.64], "ICOBI": [0.678, 0.645]}}, {"atoms": "3 lifted N, bonded to 1 H of the added atoms", "rise_Å": 3.22, "Bader_charge_e": [-1.31, -1.13], "change_of_Löwdin_charge_e": 0.05}, {"atoms": "1 lifted N, bonded to 2 H of the added atoms", "rise_Å": 2.02, "Bader_charge_e": [-1.3, -1.18], "change_of_Löwdin_charge_e": 0.29}], "broken_back_bonds_in_the_cell": 3, "held_by_hydrogen_bonds_alone": {"NH₃": 6, "NH₄⁺": 1}}, "levels_eV": {"about": "The edges are the highest filled and lowest empty levels on the mesh, from the vacuum over the top face. The whole slab's are often states of its untreated back, so the upper half's take only levels with a third or more of their weight above about the starting slab's middle, and can jump by 1 eV or more as a level crosses that share. They are a thin slab's, which may be surface states, and aren't the bulk's ionisation energy or electron affinity.", "edges": {"r²SCAN+rVV10": {"before": {"whole_slab": [-5.29, -2.61], "upper_half": [-5.29, -1.78]}, "after": {"whole_slab": [-5.6, -3.27], "upper_half": [-5.6, -2.4]}}, "HSE06": {"before": {"whole_slab": [-5.84, -2.39], "upper_half": [-5.84, -1.61]}, "after": {"whole_slab": [-6.21, -3.11], "upper_half": [-6.21, -2.27]}}}, "rise_of_the_vacuum_level_over_the_held_atoms'_potential": {"r²SCAN+rVV10": 0.66, "RPBE": 0.61, "rev-vdW-DF2": 0.62, "HSE06": 0.72}}, "other_structures": {"others_that_r²SCAN+rVV10_relaxed_to_within_0.01_to_0.2_eV_a_cell": 3, "some_with_other_sites_or_bonds (which needn't be the next lowest)": [{"r²SCAN+rVV10_energy_above_this_one_eV_a_cell": 0.16, "added_atoms": "8 H bonded to 1 N; 6 F bonded to 1 Ga; 2 F held by hydrogen bonds alone. Broken bonds of the surface's own: 0."}, {"r²SCAN+rVV10_energy_above_this_one_eV_a_cell": 0.5, "added_atoms": "8 H bonded to 1 N; 6 F bonded to 1 Ga; 1 F bonded to 1 Ga, with at least one of those over 0.6 Å above it; 1 F held by hydrogen bonds alone. Broken bonds of the surface's own: 3."}]}, "structure": {"about": "Relaxed in r²SCAN+rVV10, in Cartesian Å, and without its 57 deepest atoms.", "cell": [[11.006, 0.0, 0.0], [-5.503, 9.531, 0.0], [0.0, 0.0, 31.0]], "added": ["H 1.97 5.71 17.74", "H 5.47 7.08 17.71", "H 0.01 1.98 16.02", "F 9.85 0.36 15.80", "H 6.14 5.79 15.77", "H 7.50 4.76 15.68", "F 2.76 7.90 15.09", "H 2.46 0.72 13.85", "F 1.84 3.24 13.16", "F 4.54 5.00 13.15", "F 4.54 1.44 13.14", "F -3.64 6.49 13.14", "F 7.35 3.10 13.14", "F -0.89 4.76 13.10", "H 2.80 0.14 11.05", "H -4.27 8.77 11.02"], "others": ["H 4.27 6.49 16.79", "N 2.16 5.50 16.76", "N 5.12 7.04 16.76", "H 1.44 2.46 16.65", "H 4.84 7.98 16.51", "H 1.41 4.90 16.45", "H -1.39 5.82 16.39", "H -0.99 4.24 16.28", "H 2.11 6.38 16.26", "H 4.18 2.33 16.13", "N 0.68 2.75 16.05", "H 3.62 3.88 16.01", "N -1.64 4.95 15.93", "N 4.30 3.21 15.64", "H 5.86 4.15 15.50", "N 6.54 4.93 15.33", "H 1.08 2.86 15.12", "H 1.44 0.22 15.03", "H -1.40 5.05 14.95", "H 4.07 3.04 14.66", "H 6.60 5.09 14.33", "Ga 3.61 9.37 14.22", "H -3.21 8.66 14.17", "N 1.79 0.00 14.10", "H 2.32 6.70 13.92", "H -1.00 8.75 13.75", "H 1.18 9.08 13.75", "H 4.74 7.18 13.70", "H -1.53 7.20 13.69", "H -0.11 1.57 13.69", "H 9.47 2.34 13.62", "H 0.73 6.51 13.57", "H 1.73 5.17 13.55", "H 7.06 1.13 13.53", "H 5.72 8.47 13.41", "N -0.83 7.84 13.34", "N 7.37 0.18 13.33", "N 1.67 6.16 13.32", "N 9.95 1.50 13.31", "N 4.77 8.11 13.26", "Ga -0.92 7.92 11.46", "Ga -0.87 1.57 11.38", "Ga 7.34 0.02 11.37", "Ga 4.57 4.78 11.36", "Ga 1.82 6.34 11.36", "Ga 4.55 7.95 11.35", "Ga 4.61 1.62 11.34", "Ga 1.81 3.11 11.34", "Ga -3.64 6.36 11.33", "Ga 7.35 3.19 11.33", "Ga -0.91 4.74 11.30", "N 0.91 7.95 10.77", "N 3.67 3.19 10.76", "N 6.41 4.78 10.75", "N 0.91 1.58 10.75", "N 3.64 6.36 10.74", "N -1.82 6.36 10.73", "N 9.16 3.16 10.73", "N 6.43 1.60 10.72", "N 0.93 4.76 10.72", "N 9.16 0.00 10.72", "N 3.76 0.01 10.71", "N 6.37 7.88 10.68", "Ga 0.91 1.58 8.86", "Ga 0.92 7.95 8.81", "Ga 3.66 3.18 8.79", "Ga 6.42 4.77 8.79", "Ga 3.66 6.36 8.78", "Ga -1.82 3.16 8.78", "Ga 9.17 0.01 8.78", "Ga -1.83 6.36 8.78", "Ga 0.92 4.75 8.78", "Ga 6.42 1.59 8.78", "Ga -1.84 9.53 8.77", "Ga -4.59 7.95 8.74", "N 4.59 4.77 8.15", "N 1.83 6.36 8.14", "N 4.58 1.59 8.14", "N -0.92 4.76 8.14", "N 7.34 3.18 8.14", "N 1.83 9.53 8.14", "N -0.91 7.95 8.14", "N 7.34 6.35 8.14", "N 1.84 3.17 8.14", "N 4.58 7.94 8.14", "N 1.84 0.00 8.14", "N -0.91 1.58 8.13"]}, "beyond_DFT": {"method": "The RPA is exact exchange and the random-phase approximation's correlation on PBEsol's orbitals, in our DFT code, as single points without spin on the r²SCAN+rVV10 structures, and rSE adds renormalised single excitations. The slabs have one shifted k-point, or 2×2 where that needed a large correction, and 10 Å or more of vacuum, and the response a cutoff of 200 eV, with our DFT code's own corrections for the mesh and that cutoff. A 2×2 mesh moved three such energies by at most 2%, and six with large corrections by 1 to 22% (about 0.02 eV at most). 400 eV moved three on Si(100) by about 1%. These values haven't been checked against measurements.", "k_mesh": "1×1", "reaction": "HF(g) → HF(surface, split or whole)", "mean_from_the_starting_surface_eV": {"RPA": -1.26, "RPA+rSE": -1.41}}, "run_times": ["r²SCAN+rVV10 relaxation of the starting surface in our DFT code, with other functionals' single points (144 atoms): 469 s on 16 vCPUs (AMD EPYC).", "r²SCAN+rVV10 relaxations of a gas in our DFT code, with other functionals' single points, 3 runs (2 to 4 atoms): 56 to 1,851 s each on 8 vCPUs (AMD EPYC, Intel Xeon).", "relaxations with the treatment undone, on the learned potential PET-MAD-S (1.6): 109 s on 16 vCPUs (AMD EPYC 9755).", "HSE06 single points in our DFT code, from r²SCAN+rVV10's states, 2 runs (144 to 160 atoms): 39 to 109 s each on one H100.", "basin hopping on the learned potentials PET-MAD-XS and PET-MAD-S (1.6), 3 runs (160 atoms): 9,406 to 11,966 s each on 16 vCPUs (AMD EPYC, Intel Xeon).", "r²SCAN+rVV10 relaxations of a coverage's candidates in our DFT code, with other functionals' single points, 3 runs (160 atoms): 887 to 3,950 s each on 16 vCPUs (AMD EPYC, AMD EPYC 9755).", "relaxations with a learned potential, and not DFT, 4 runs (160 atoms): 2 to 4 s each on one shared H100.", "r²SCAN+rVV10 relaxations of the surfaces that products leave behind, in our DFT code, with other functionals' single points (156 atoms): 2,640 s on 16 vCPUs (Intel Xeon 6975P-C).", "the RPA on PBEsol's orbitals, in our DFT code, 2 runs (144 to 160 atoms): 53 to 71 s each on one H100.", "the RPA on PBEsol's orbitals, in our DFT code (2 atoms): 10 s on one H200."]}